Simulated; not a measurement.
{"material": "amorphous B₅₇Al₄₃ oxide", "family": "silicate glasses and oxynitrides", "design": {"base": "B", "second": "Al", "second_percent": 43, "third": null, "third_percent": 0, "fourth": null, "fourth_percent": 0, "nitrogen": 0}, "nominal_atomic_percent": {"Al": 17.2, "B": 22.8, "O": 60.0}, "method": "One cell of this glass, which learned potentials quenched from the melt and DFT then relaxed. One cell's values scatter about the glass's. Springs kept the hot anions from pairing. So fast a quench leaves more disorder than a real glass has, and the composition may really crystallise or unmix. VASP then calculated the cells in r²SCAN+rVV10 at one k-point, without spin. A cell counts as relaxed if no force is over 0.15 eV/Å. A learned potential proposes how the ions follow a strain or a field, and directions in which it slides are pinned. That can leave one cell's modulus a fifth too high. The moduli are Voigt's averages, an upper bound. Neighbours are counted within 1.32 times the cation's usual distance to its three nearest anions, and their means are over the cations. The mean bond length averages each kind of bond's median. The formation energy is from the elements' crystals and molecules, whose runs had their own cutoff and k-meshes, with no correction. The electrons' responses are plain r²SCAN's. The spectrum is of independent electrons on a finer mesh, with the empty bands raised by HSE06's shift. Tauc's line is fitted where α is 30,000 to 200,000 per cm, and no gap is given where it ends well below the cells' lowest transitions. The index is at 633 nm, from ε∞ in a finite field, with that spectrum's dispersion.", "check_against_measurements": {"summary": "Against measurements on dense films and bulk glasses of oxides and oxynitrides, this method's mean error, and its root-mean-square error in a change, were: density 1% low and 5% (45 cases); Young's modulus 18% low and 21% (29 cases); index 1% high and 3% (34 cases); dielectric constant κ 3% low and 37% (76 cases); Tauc gap 13% low and 23% (31 cases, and 1 with no value). Over amorphous materials of all sorts, they were 1% high and 2% for 50 bond lengths, and 1% high and 13% for 53 coordination numbers. No formation energy or thermal conductivity was compared.", "properties": {"density": {"bar": "met", "least_change_taken_as_resolved": "12%"}, "Young's modulus": {"bar": "missed, with an error in a change of 21% (23% among films), against a bar of 11% and 64% for predicting no change", "least_change_taken_as_resolved": "26%"}, "refractive index": {"bar": "missed, with an error in a change of 4.1% among films, against a bar of 3.5% and 19% for predicting no change", "least_change_taken_as_resolved": "7%"}, "dielectric constant κ": {"bar": "missed, with an error in a change of 37% (45% among films), against a bar of 15% and 90% for predicting no change", "least_change_taken_as_resolved": "57%"}, "Tauc gap": {"bar": "missed, with an error in a change of 23%, against a bar of 9% and 39% for predicting no change", "least_change_taken_as_resolved": "26%"}, "mean bond length": {"bar": "missed, with an error in a change of 2.7% among films, against a bar of 2% and 22% for predicting no change", "least_change_taken_as_resolved": "4%"}, "mean coordination number": {"bar": "missed, with an error in a change of 13% (15% among films), against a bar of 10% and 69% for predicting no change", "least_change_taken_as_resolved": "17%"}}}, "atoms_in_the_cell": {"Al": 17, "B": 23, "O": 60}, "density_g_per_cm3": 2.457, "youngs_modulus_gpa": 69.411, "mean_coordination": 3.625, "mean_bond_length_angstrom": 1.59, "formation_energy_ev_per_atom": -2.779, "bulk_modulus_gpa": 48.332, "shear_modulus_gpa": 27.53, "failures": [], "structure_from_the_learned_potential": {"cubic_cell_side_angstrom": 10.387, "positions_angstrom": {"Al": [[0.012, 5.968, 5.775], [9.112, 9.076, 5.451], [5.597, 5.398, 2.882], [0.624, 5.206, 2.589], [2.446, 3.408, 3.467], [8.545, 6.266, 3.046], [7.298, 6.513, 6.706], [5.285, 9.997, 3.074], [1.964, 5.156, 7.69], [7.114, 3.4, 3.824], [0.133, 8.782, 0.359], [9.463, 6.108, 8.27], [4.02, 6.96, 6.604], [4.563, 2.265, 8.84], [7.803, 8.573, 9.21], [10.04, 2.247, 3.756], [0.662, 1.434, 1.116]], "B": [[6.813, 7.846, 1.656], [2.176, 1.06, 7.924], [2.723, 10.145, 6.06], [4.7, 4.783, 10.354], [6.299, 0.417, 8.063], [5.762, 6.854, 0.199], [9.163, 0.688, 9.755], [3.169, 5.977, 4.318], [4.889, 2.433, 2.637], [5.982, 2.314, 6.394], [9.893, 0.644, 7.606], [5.05, 4.53, 7.147], [2.843, 7.489, 9.125], [1.938, 2.867, 9.557], [1.209, 3.245, 5.594], [9.568, 5.941, 0.263], [2.586, 5.717, 0.466], [1.233, 8.517, 5.242], [2.538, 9.614, 0.119], [4.801, 8.992, 0.599], [6.372, 8.356, 5.328], [2.889, 9.397, 3.839], [10.07, 10.0, 2.93]], "O": [[1.7, 8.724, 3.973], [6.847, 9.59, 8.204], [3.827, 9.95, 0.374], [9.485, 10.142, 6.732], [8.853, 5.613, 6.559], [1.4, 10.307, 0.405], [9.301, 10.0, 4.031], [9.425, 5.624, 1.621], [8.072, 7.236, 8.154], [1.737, 9.243, 6.288], [2.773, 6.793, 5.352], [7.222, 5.243, 3.647], [4.495, 5.818, 4.123], [9.895, 7.23, 10.208], [7.077, 7.621, 0.186], [0.091, 2.506, 5.422], [9.166, 9.621, 9.808], [5.664, 5.641, 9.916], [10.015, 5.823, 3.986], [9.444, 1.347, 0.473], [0.049, 7.847, 5.457], [5.823, 6.698, 1.704], [5.983, 9.253, 4.461], [6.187, 5.162, 6.993], [3.114, 0.576, 7.076], [3.821, 5.212, 7.189], [5.044, 3.081, 7.269], [2.802, 1.803, 8.945], [3.365, 7.83, 7.953], [1.488, 5.831, 1.167], [0.76, 3.407, 2.847], [1.687, 3.834, 8.714], [5.694, 3.608, 2.647], [3.338, 10.232, 4.865], [6.34, 1.076, 6.816], [2.111, 8.401, 9.954], [2.653, 6.147, 9.468], [0.853, 0.958, 7.893], [3.779, 5.217, 0.945], [7.777, 7.783, 2.593], [6.331, 2.919, 5.288], [8.469, 2.596, 3.302], [7.716, 7.97, 5.52], [0.382, 0.871, 2.783], [3.564, 2.562, 2.512], [0.688, 6.383, 7.574], [9.326, 5.067, 9.666], [9.018, 1.229, 8.512], [5.64, 0.995, 9.094], [1.14, 4.536, 6.138], [10.192, 9.021, 2.03], [3.691, 9.267, 2.809], [5.552, 1.286, 2.851], [4.585, 3.539, 9.931], [2.423, 2.853, 5.108], [1.568, 2.703, 0.416], [2.288, 5.224, 3.571], [4.72, 7.829, 10.299], [5.631, 7.551, 6.197], [5.87, 9.151, 1.535]]}}, "structure_relaxed_by_dft": {"cubic_cell_side_angstrom": 10.406, "positions_angstrom": {"Al": [[0.009, 5.975, 5.8], [9.133, 9.08, 5.463], [5.619, 5.411, 2.893], [0.627, 5.219, 2.616], [2.463, 3.431, 3.485], [8.57, 6.282, 3.062], [7.313, 6.521, 6.726], [5.289, 10.007, 3.081], [1.962, 5.162, 7.722], [7.132, 3.421, 3.832], [0.14, 8.786, 0.333], [9.476, 6.123, 8.305], [4.032, 6.982, 6.634], [4.572, 2.273, 8.849], [7.812, 8.592, 9.222], [10.074, 2.253, 3.768], [0.656, 1.427, 1.114]], "B": [[6.833, 7.87, 1.665], [2.178, 1.067, 7.935], [2.721, 10.182, 6.048], [4.707, 4.803, 10.356], [6.314, 0.418, 8.06], [5.776, 6.877, 0.207], [9.176, 0.68, 9.758], [3.183, 6.003, 4.332], [4.899, 2.442, 2.64], [5.989, 2.319, 6.39], [9.913, 0.642, 7.606], [5.046, 4.541, 7.148], [2.829, 7.497, 9.154], [1.948, 2.864, 9.582], [1.225, 3.254, 5.619], [9.594, 5.939, 0.271], [2.588, 5.724, 0.482], [1.244, 8.512, 5.261], [2.545, 9.644, 0.121], [4.812, 9.018, 0.61], [6.379, 8.381, 5.347], [2.875, 9.409, 3.828], [10.09, 9.996, 2.922]], "O": [[1.689, 8.728, 3.98], [6.863, 9.609, 8.212], [3.836, 9.979, 0.379], [9.527, 10.161, 6.718], [8.87, 5.63, 6.587], [1.404, 10.338, 0.393], [9.322, 9.971, 4.022], [9.452, 5.642, 1.639], [8.069, 7.235, 8.187], [1.767, 9.244, 6.298], [2.796, 6.828, 5.371], [7.245, 5.258, 3.661], [4.508, 5.839, 4.12], [9.931, 7.223, 10.211], [7.091, 7.653, 0.186], [0.121, 2.49, 5.435], [9.188, 9.626, 9.806], [5.675, 5.665, 9.928], [10.034, 5.834, 4.008], [9.468, 1.336, 0.457], [0.055, 7.848, 5.49], [5.845, 6.705, 1.71], [5.985, 9.273, 4.473], [6.177, 5.19, 6.992], [3.107, 0.602, 7.063], [3.813, 5.224, 7.206], [5.049, 3.089, 7.272], [2.814, 1.799, 8.963], [3.377, 7.833, 7.991], [1.492, 5.837, 1.195], [0.772, 3.421, 2.882], [1.703, 3.827, 8.73], [5.715, 3.62, 2.662], [3.303, 10.288, 4.834], [6.358, 1.081, 6.809], [2.116, 8.419, 9.986], [2.636, 6.156, 9.499], [0.854, 0.962, 7.923], [3.789, 5.229, 0.941], [7.801, 7.792, 2.599], [6.325, 2.934, 5.28], [8.502, 2.622, 3.337], [7.727, 7.985, 5.544], [0.373, 0.87, 2.786], [3.572, 2.598, 2.514], [0.684, 6.387, 7.603], [9.337, 5.059, 9.695], [9.025, 1.217, 8.511], [5.652, 1.002, 9.091], [1.137, 4.547, 6.162], [10.234, 9.031, 2.004], [3.7, 9.248, 2.814], [5.539, 1.279, 2.839], [4.577, 3.566, 9.915], [2.45, 2.886, 5.131], [1.568, 2.695, 0.42], [2.291, 5.244, 3.598], [4.729, 7.852, 10.333], [5.635, 7.58, 6.22], [5.879, 9.17, 1.55]]}}, "run_times": ["melt and quench on the learned potential PET-MAD-S 1.6 (with VASP's single points, to correct its pressure), 6 runs (100 atoms): 2,994 to 6,622 s each on 4 vCPUs (AMD EPYC, Intel Xeon).", "r²SCAN+rVV10 relaxation in VASP, 6 runs (100 atoms): 191 to 1,300 s each on 16 vCPUs (AMD EPYC, Intel Xeon).", "r²SCAN response to a field in VASP, 4 runs (100 atoms): 450 to 1,286 s each on 16 vCPUs (AMD EPYC, Intel Xeon).", "r²SCAN+rVV10 force constants in VASP, 4 runs (100 atoms): 385 to 699 s each on 16 vCPUs (AMD EPYC, Intel Xeon).", "r²SCAN+rVV10 elastic constants in VASP, 5 runs (100 atoms): 540 to 715 s each on 16 vCPUs (AMD EPYC, Intel Xeon).", "HSE06 levels in VASP, 4 runs (100 atoms): 92 to 114 s each on 16 vCPUs (AMD EPYC, Intel Xeon).", "r²SCAN optical spectrum in VASP, 4 runs (100 atoms): 302 to 354 s each on 16 vCPUs (AMD EPYC, Intel Xeon).", "r²SCAN+rVV10 elastic constants in VASP, with no result: 636 s on 16 vCPUs (Intel Xeon)."]}